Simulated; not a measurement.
{"formula": "Ba2CaCuCr2F14", "space_group": "C2/c", "property": "dielectric response", "method": {"name": "r²SCAN+U (U = 1 eV on Cr) finite displacements for the vibrations and the Born charges, by forces and Berry phases, and HSE06 perturbation theory for the electronic permittivity, at 0 K, in its magnetic order", "program": "dft", "known_error": "In our tests of this method on magnetic insulators in which HSE06 gave a value, most of them with a U, the electronic permittivity was typically 5% from the measured one (12 crystals, whose mean errors reached 10%), and the static one typically 7% (15, many measured at room temperature, whose mean errors reached 21%)."}, "notes": ["Perturbation theory here doesn't take r²SCAN with spin, so the electronic permittivity is HSE06's, on the same structure.", "The indices and the reflectance, at normal incidence, hold well below the gap and above the vibrations, and the polarisability is by Clausius and Mossotti's relation. A single permittivity is a mean over directions, and the single index and the reflectance follow from the mean electronic permittivity. The principal indices are listed lowest first, and the birefringence is their spread.", "Tensors have x along a and y in the plane of a and b, and a Born tensor is that of the atom at its site's listed position, with a row for each direction of the field. An element's sites are numbered in the structure's order.", "The listed frequencies are harmonic, at Γ and transverse, with each degenerate set given once. Stability away from Γ wasn't calculated.", "The remaining notes are on the crystal's structure and ground state.", "r²SCAN+U can choose the wrong magnetic order, or give one to a crystal that really has none."], "caution": "The crystal's structure or ground state is in some doubt; see the notes after the results.", "values": {"static_permittivity": 8.45, "electronic_permittivity": 2.38, "ionic_permittivity": 6.07, "refractive_index": 1.54, "principal_refractive_indices": [1.54, 1.542, 1.549], "birefringence": 0.009, "reflectance_below_the_gap": 0.046, "electronic_polarisability_Å3_per_formula_unit": 20.4, "static_permittivity_tensor": [[7.83, 0, -0.24], [0, 8.33, 0], [-0.24, 0, 9.18]], "electronic_permittivity_tensor": [[2.38, 0, 0.01], [0, 2.38, 0], [0.01, 0, 2.39]], "born_charges_e": [{"site": "Ba", "mean": 2.71, "tensor": [[2.87, -0.03, -0.03], [-0.08, 2.65, -0.06], [0.03, 0.12, 2.62]]}, {"site": "Ca", "mean": 2.49, "tensor": [[2.13, 0, 0.11], [0, 2.62, 0], [0.11, 0, 2.73]]}, {"site": "Cu", "mean": 2.12, "tensor": [[2.01, -0.2, 0.07], [-0.08, 2.21, 0.19], [-0.05, 0.33, 2.13]]}, {"site": "Cr", "mean": 2.98, "tensor": [[2.97, -0.05, 0.03], [-0.07, 2.91, 0], [0.07, 0.07, 3.07]]}, {"site": "F1", "mean": -1.16, "tensor": [[-1.73, 0.14, -0.16], [0.14, -0.9, 0.18], [-0.19, 0.21, -0.85]]}, {"site": "F2", "mean": -1.12, "tensor": [[-0.96, -0.22, -0.1], [-0.24, -0.93, 0], [-0.11, -0.01, -1.49]]}, {"site": "F3", "mean": -1.07, "tensor": [[-0.86, -0.41, 0.2], [-0.42, -1.19, 0.33], [0.21, 0.35, -1.15]]}, {"site": "F4", "mean": -1.14, "tensor": [[-0.85, -0.09, -0.03], [-0.13, -1.35, -0.42], [-0.04, -0.44, -1.23]]}, {"site": "F5", "mean": -1.18, "tensor": [[-1.0, 0.01, 0.03], [-0.04, -1.34, 0.4], [0.05, 0.32, -1.19]]}, {"site": "F6", "mean": -1.18, "tensor": [[-0.99, 0.16, 0.14], [0.13, -1.1, -0.25], [0.12, -0.2, -1.46]]}, {"site": "F7", "mean": -1.14, "tensor": [[-1.53, 0.25, -0.16], [0.18, -1.16, -0.03], [-0.16, 0, -0.73]]}], "infrared_active_frequencies_cm-1": [44, 51, 66, 84, 90, 91, 99, 100, 115, 127, 130, 134, 135, 138, 140, 149, 156, 160, 169, 180, 186, 189, 198, 207, 213, 218, 225, 234, 235, 238, 246, 260, 265, 274, 284, 289, 299, 300, 306, 312, 323, 324, 346, 347, 368, 373, 441, 443, 462, 474, 501, 505, 510, 510, 527, 541, 543, 554, 558, 592], "permittivity_that_each_adds": [0.17, 0.41, 0.55, 0.29, 0.02, 0.15, 0.38, 0.48, 0.0, 0.21, 0.42, 0.35, 0.14, 0.02, 0.2, 0.01, 0.12, 0.1, 0.07, 0.05, 0.1, 0.01, 0.06, 0.13, 0.0, 0.05, 0.01, 0.06, 0.2, 0.09, 0.0, 0.06, 0.01, 0.0, 0.05, 0.02, 0.05, 0.0, 0.06, 0.12, 0.01, 0.01, 0.0, 0.1, 0.01, 0.02, 0.01, 0.0, 0.01, 0.03, 0.03, 0.17, 0.02, 0.2, 0.04, 0.0, 0.1, 0.09, 0.02, 0.0], "other_optical_frequencies_cm-1": [50, 55, 63, 66, 80, 83, 89, 95, 107, 109, 118, 125, 136, 139, 149, 149, 156, 157, 170, 179, 190, 199, 200, 214, 224, 226, 235, 243, 253, 257, 270, 274, 284, 285, 293, 302, 304, 315, 321, 332, 336, 353, 354, 412, 425, 434, 445, 464, 480, 502, 506, 540, 543, 555, 555, 574, 587], "highest_polar_longitudinal_frequency_cm-1": 626}, "structure": {"cell": {"a": 13.793, "b": 5.328, "c": 14.72, "beta": 91.5}, "sites": [["Ba", "8f", 0.1898, 0.4345, 0.1207], ["Ca", "4e", 0, 0.9203, 0.25], ["Cu", "4a", 0, 0, 0], ["Cr", "8f", 0.121, 0.4784, 0.3757], ["F", "8f", 0.0088, 0.4303, 0.6555], ["F", "8f", 0.0541, 0.0619, 0.1155], ["F", "8f", 0.0855, 0.2912, 0.4815], ["F", "8f", 0.1224, 0.2016, 0.2932], ["F", "8f", 0.134, 0.2335, 0.9535], ["F", "8f", 0.1596, 0.3054, 0.778], ["F", "8f", 0.2475, 0.0842, 0.5938]], "relaxed_in": "r²SCAN+U (U = 1 eV on Cr)", "starting_structure": "a measured one from the Crystallography Open Database"}, "ground_state": {"method": "r²SCAN+U", "program": "dft", "energy_above_hull_meV_per_atom": 0, "magnetic_order": "ferrimagnetic", "kind_of_order_is_decided_in_this_method": false}, "notes_on_the_results": {"notes": ["Of the 6.07 that the ions add to the mean permittivity, 0.55 comes from the vibration at 66 cm⁻¹ (kinetic energy 46% F and 41% Ba). The lowest vibration that adds 0.1 or more is at 44 cm⁻¹ (40% F, 35% Ba and 15% Cu), and adds 0.17. The polar vibrations' mean frequency, weighted by what each adds and taken over inverse squares, is 98 cm⁻¹.", "The lowest optical vibration's kinetic energy is 40% F, 35% Ba and 15% Cu, and the highest one's 59% F and 32% Cr.", "The structure's symmetry forbids piezoelectricity.", "For comparison, the crystal was relaxed again and calculated wholly in PBEsol, with a U of 2.8 eV on Cr and 7 eV on Cu. Its volume there is 1.0% smaller. Its gap on the k-mesh is then 2.13 eV. That gives a mean electronic permittivity of 2.67 and a static one of 9.68, with the lowest vibration at 43 cm⁻¹. That relaxation, and any run in PBEsol with phonons or Berry phases, count in this record's times, but not in its values.", "The remaining notes are on the crystal's structure and ground state.", "The magnetic order is undecided, since the lowest states are too close to rank with confidence.", "The crystal has moments on Cu, which has no U, and in our tests on such compounds the gap in r²SCAN+U was typically a third of HSE06's."]}, "run_times": {"this_property": ["r²SCAN+U finite-difference Γ-point phonons with their ground state (40 atoms, 30 k-points, spin-polarised): 26 min on 16 vCPUs (AMD EPYC).", "r²SCAN+U single point with Berry-phase polarisation, 61 runs (40 atoms, 72 k-points, spin-polarised): 31 s to 1.8 min each on 16 vCPUs, summing to 84 min.", "HSE06 single point (40 atoms, 12 k-points, spin-polarised): 82 s on 16 vCPUs (AMD EPYC).", "HSE06 DFPT permittivity and Born charges with their ground state (40 atoms, 12 k-points, further k-points of its own for the field's response, spin-polarised): 12 min on 32 vCPUs (AMD EPYC).", "PBEsol+U single point, 3 runs (40 atoms, spin-polarised): from 15 s (24 k-points) to 39 s (80 k-points) on 16 vCPUs (AMD EPYC), summing to 77 s.", "PBEsol+U search for the lowest filling of the orbitals (40 atoms, 9 k-points, spin-polarised, light settings): 90 s on 4 vCPUs (AMD EPYC).", "PBEsol+U relaxation (40 atoms, 24 k-points, spin-polarised, 5 steps): 39 s on 16 vCPUs (AMD EPYC).", "PBEsol+U single point with band energies, 2 runs (40 atoms, 80 k-points, spin-polarised): 59 s (bands at 45 k-points) and 82 s (bands at 53 k-points) on 16 vCPUs (AMD EPYC).", "PBEsol+U DFPT Γ-point phonons, permittivity and Born charges with their ground state (40 atoms, 30 k-points, further k-points of its own for the field's response, spin-polarised): 8.3 min on 16 vCPUs (AMD EPYC).", "Together these used 40 vCPU-hours."]}}